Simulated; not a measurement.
{"material": "amorphous SiO₂/largely crystalline HfO₂ with an oxide layer of 75% Ti and 25% Yb", "family": "dipole layers between amorphous silica and largely crystalline hafnia", "design": {"dopant": "Ti", "codopant": "Yb", "share": 25}, "added_cations_1e14_per_cm2": {"Ti": 5.44, "Yb": 1.81}, "method": "Learned potentials made this structure. NEP89 quenched the two films, and PET-MAD relaxed them, and then, with every mass set to 25 u, melted the middle of the stack at 5000 K, held it at 3200 K for 4.5 ps, cooled it to 1400 K in 9 ps and then to 100 K, and relaxed it. r²SCAN in VASP at 420 eV (PAW, Γ point, dipole correction) then relaxed it for up to 12 steps, towards 0.12 eV/Å. Atoms tagged 0 stayed where the potentials put them, and those tagged 2 moved as one body. A threshold shift is the vacuum step of a blank, which is the same stack with a layer of HfO₂, less this stack's. The learned potential is poor for open 4f shells, so it melted Lu in place of Yb, and only the DFT relaxation tells the two apart. There Yb is trivalent, with its 4f electrons held in the core, so their levels are left out of the gap. Our DFT code has no PAW file of Eu, Gd or Yb with 4f in the core, so VASP calculated these cells. The undoped ones are our DFT code's.", "check_against_measurements": "This method missed its check: for six elements, differences between mean shifts were 0.32 V off, where 0.25 was allowed and predicting no change gives 0.44. That supports a large change's direction, and not its size. The other quantities are unchecked. Measured with Ti alone, in other stacks: about +0.25 V for 1 nm of its oxide (Maeng et al., Applied Physics Letters 96, 082905, 2010). No measured shift was compared for Yb.", "limits": "There is no silicon channel, gate metal or fixed charge, and the layer was put at the interface by hand. The potentials have no explicit long-range electrostatics. PET-MAD's energies favour large dipoles more than r²SCAN's do, so it probably exaggerates differences between layers. The slab's free faces can set its gap. The melt's height is fixed by an assumed volume for each oxide, which the added thickness mostly repeats.", "note": "This is one small glass. Its step scatters from glass to glass by 0.6 to 1.2 V, depending on the layer, so only the mean of many is a prediction. A state's shares are of its weight inside VASP's PAW spheres, and another division would give other shares.", "zero_of_the_shifts": "The blank only adds HfO₂ to HfO₂, which should shift nothing, yet its vacuum step lies 0.26 ± 0.05 V from that of the stack with no layer, for an unknown cause. So the zero of these shifts is unsure by about that much, and those from the blank were mostly more negative than the measured ones. This layer's mean shift is negative from the blank and positive from the stack with no layer, so the calculation doesn't show which way it moves a threshold.", "threshold_shift_of_all_cells_V": {"mean": -0.087, "standard_error": 0.07, "cells": 126, "mean_from_the_stack_with_no_layer": 0.182}, "r2SCAN": {"vacuum_step_hafnia_less_silica_eV": -2.293, "slab_gap_eV": 3.174, "highest_filled_state_shares": {"O": 0.94, "Si": 0.01, "Hf": 0.01, "Ti": 0.0, "Yb": 0.04}, "lowest_empty_state_shares": {"O": 0.08, "Si": 0.0, "Hf": 0.07, "Ti": 0.85, "Yb": 0.0}, "threshold_shift_V": 0.469, "largest_force_left_eV_per_angstrom": 0.248, "dopants": {"Ti": {"effective_coordination_number": 3.81, "oxygen_bond_angstrom": 1.835, "share_of_its_oxygens_on_Si": 0.18, "share_of_its_oxygens_on_Hf": 0.64}, "Yb": {"effective_coordination_number": 5.95, "oxygen_bond_angstrom": 2.215, "share_of_its_oxygens_on_Si": 0.15, "share_of_its_oxygens_on_Hf": 0.69}}, "Si_O_Si_bridges": 43, "oxygens_on_one_Si": 10, "O_O_bonds": 0}, "structure_from_the_learned_potentials": {"cell_angstrom": [10.5, 10.5, 29.0], "elements": "O Si O O O O O O Si Si O O O Si O O O Si O O Si O O O Si Si O Si Si Si Si O O O O O O Si Si O Si O Si O O O O O Si Si O O O Si O O O Si O O Si O Si O O Si Si O O O O O Hf O O O Hf O O O O O O O O O Hf O Hf O O O O O O O Hf O O O O O Hf O Hf O O O Hf O Hf Hf Hf O O O Hf O Hf Hf O O O Hf Hf O Hf O Hf O O Hf O O O Hf O Hf Hf Hf O Hf O O Ti O O Ti Yb O Ti Yb O O O Ti Ti O O O O O O Ti O O O", "tags": "11000011000111110101000110110001100010001001010111000100100101010110100021211122221122221212212211122111121222221212111121122122212211111212211111111111111111111111111", "positions_angstrom": [[9.267, 4.876, 12.663], [0.73, 1.186, 9.35], [7.84, 9.416, 5.726], [8.157, 5.403, 7.515], [1.144, 0.239, 5.972], [3.814, 4.537, 5.713], [7.32, 8.802, 10.181], [6.978, 0.858, 9.649], [5.002, 1.686, 6.248], [2.759, 5.348, 6.675], [5.724, 2.92, 5.502], [5.125, 1.323, 12.206], [4.954, 9.864, 10.384], [4.676, 10.274, 11.937], [6.9, 5.423, 12.029], [5.511, 9.334, 12.973], [7.448, 3.324, 9.023], [8.482, 5.662, 11.492], [1.737, 1.59, 8.094], [3.115, 10.244, 12.303], [8.158, 5.497, 5.887], [0.932, 2.723, 5.774], [3.029, 6.828, 6.094], [8.903, 5.129, 9.99], [0.501, 1.159, 16.288], [9.995, 9.21, 8.778], [9.893, 8.69, 10.271], [1.486, 2.938, 11.409], [6.322, 9.556, 6.292], [4.019, 7.942, 6.71], [8.679, 4.283, 8.565], [5.229, 5.664, 10.077], [9.203, 6.594, 15.177], [1.177, 5.092, 6.574], [6.14, 9.698, 7.909], [0.122, 8.522, 5.729], [1.185, 1.792, 12.553], [4.744, 5.787, 8.572], [5.435, 4.437, 5.956], [9.903, 0.354, 8.827], [5.31, 5.407, 11.681], [5.652, 0.36, 5.631], [0.051, 3.935, 6.352], [3.946, 8.03, 17.94], [9.838, 3.474, 7.747], [5.276, 2.855, 10.067], [8.956, 8.503, 7.765], [1.329, 0.195, 10.52], [1.565, 0.229, 12.146], [6.323, 2.209, 9.077], [4.578, 7.365, 8.146], [5.369, 8.294, 5.878], [9.338, 4.465, 5.398], [8.579, 8.748, 11.245], [8.583, 6.984, 5.487], [2.973, 9.179, 6.619], [0.494, 2.601, 10.149], [1.333, 9.26, 6.576], [5.412, 1.902, 7.793], [3.004, 2.518, 11.01], [9.041, 8.372, 6.143], [8.527, 9.909, 12.323], [1.845, 1.586, 6.475], [8.625, 7.229, 11.8], [5.596, 4.886, 7.519], [4.539, 2.62, 11.444], [6.34, 9.873, 9.51], [3.397, 1.702, 6.065], [0.841, 9.754, 13.218], [3.217, 5.222, 8.258], [0.969, 8.95, 8.133], [6.674, 5.241, 5.258], [6.402, 7.75, 23.316], [6.47, 9.444, 19.418], [10.358, 6.011, 23.689], [4.07, 6.029, 19.955], [10.093, 7.647, 19.463], [3.953, 9.518, 20.107], [2.3, 9.507, 23.736], [5.105, 9.499, 23.686], [2.619, 4.252, 21.912], [10.399, 4.263, 21.726], [1.479, 8.114, 19.145], [9.011, 2.475, 20.101], [2.301, 6.002, 23.73], [7.875, 0.753, 21.925], [6.401, 0.75, 23.312], [7.547, 9.504, 23.742], [10.092, 4.242, 19.667], [10.406, 0.754, 21.729], [6.311, 6.804, 18.188], [10.351, 2.515, 23.68], [2.625, 0.752, 21.921], [4.476, 2.475, 16.033], [5.156, 7.744, 21.727], [7.877, 7.757, 21.932], [10.074, 5.509, 16.655], [7.178, 1.628, 15.813], [1.717, 2.295, 16.681], [5.148, 4.249, 21.72], [2.295, 2.506, 23.731], [1.013, 2.762, 19.579], [5.338, 0.501, 19.611], [9.228, 7.386, 17.617], [2.569, 2.082, 18.572], [10.407, 7.768, 21.736], [6.393, 7.364, 15.501], [7.871, 4.258, 21.919], [3.739, 6.001, 22.203], [7.542, 2.504, 23.731], [8.989, 6.007, 22.215], [1.151, 4.256, 23.309], [5.216, 7.901, 19.494], [5.154, 0.746, 21.725], [3.252, 4.033, 18.236], [5.104, 5.995, 23.681], [2.416, 9.346, 17.874], [4.145, 5.582, 16.398], [3.019, 3.866, 15.908], [1.531, 8.532, 14.688], [5.1, 2.502, 23.678], [9.105, 6.012, 20.193], [7.905, 2.68, 13.474], [1.157, 7.757, 23.319], [1.152, 0.756, 23.314], [6.363, 1.671, 18.238], [3.74, 9.503, 22.208], [7.547, 6.0, 23.74], [8.985, 2.507, 22.206], [1.569, 0.345, 19.018], [10.357, 9.515, 23.7], [3.735, 2.503, 22.201], [4.093, 2.396, 20.039], [1.587, 7.803, 16.602], [9.424, 9.534, 19.963], [7.615, 3.223, 16.955], [5.47, 10.027, 15.748], [6.397, 4.251, 23.308], [10.175, 0.887, 19.531], [8.993, 9.507, 22.22], [2.626, 7.755, 21.924], [4.836, 4.246, 19.484], [0.598, 5.702, 18.673], [9.941, 1.214, 17.56], [5.216, 8.676, 14.644], [9.259, 3.894, 15.591], [2.849, 4.283, 14.057], [5.538, 1.152, 16.564], [8.545, 0.658, 14.031], [3.988, 0.54, 17.973], [8.242, 4.233, 14.045], [2.52, 6.31, 17.9], [1.524, 6.84, 13.655], [3.467, 8.529, 14.741], [4.191, 6.355, 12.392], [8.252, 7.861, 16.028], [2.513, 5.576, 12.884], [6.15, 4.276, 18.034], [4.834, 3.964, 12.265], [1.403, 10.264, 16.249], [8.591, 9.389, 15.361], [10.249, 1.367, 14.933], [9.013, 4.278, 17.982], [5.889, 5.866, 16.687], [1.453, 5.082, 16.334], [6.868, 4.614, 15.629], [1.514, 4.52, 11.742]]}, "structure_after_r2SCAN": {"cell_angstrom": [10.5, 10.5, 29.0], "elements": "O Si O O O O O O Si Si O O O Si O O O Si O O Si O O O Si Si O Si Si Si Si O O O O O O Si Si O Si O Si O O O O O Si Si O O O Si O O O Si O O Si O Si O O Si Si O O O O O Hf O O O Hf O O O O O O O O O Hf O Hf O O O O O O O Hf O O O O O Hf O Hf O O O Hf O Hf Hf Hf O O O Hf O Hf Hf O O O Hf Hf O Hf O Hf O O Hf O O O Hf O Hf Hf Hf O Hf O O Ti O O Ti Yb O Ti Yb O O O Ti Ti O O O O O O Ti O O O", "tags": "11000011000111110101000110110001100010001001010111000100100101010110100021211122221122221212212211122111121222221212111121122122212211111212211111111111111111111111111", "positions_angstrom": [[9.125, 4.56, 12.598], [0.73, 1.162, 9.325], [7.84, 9.416, 5.726], [8.157, 5.403, 7.515], [1.144, 0.239, 5.972], [3.814, 4.537, 5.713], [7.266, 8.659, 10.081], [6.967, 0.824, 9.669], [5.002, 1.686, 6.248], [2.759, 5.348, 6.675], [5.724, 2.92, 5.502], [4.988, 1.339, 12.191], [4.965, 9.828, 10.409], [4.617, 10.269, 11.934], [6.83, 5.238, 12.05], [5.466, 9.411, 13.05], [7.448, 3.324, 9.023], [8.439, 5.501, 11.488], [1.737, 1.59, 8.094], [3.065, 10.147, 12.263], [8.158, 5.497, 5.887], [0.932, 2.723, 5.774], [3.029, 6.828, 6.094], [8.913, 5.099, 9.981], [-0.098, 0.698, 16.037], [9.995, 9.21, 8.778], [9.857, 8.614, 10.246], [1.443, 2.846, 11.368], [6.322, 9.556, 6.292], [4.019, 7.942, 6.71], [8.679, 4.283, 8.565], [5.188, 5.716, 10.103], [8.598, 6.078, 14.944], [1.177, 5.092, 6.574], [6.14, 9.698, 7.909], [0.122, 8.522, 5.729], [1.216, 1.699, 12.54], [4.744, 5.787, 8.572], [5.435, 4.437, 5.956], [9.903, 0.354, 8.827], [5.238, 5.425, 11.696], [5.652, 0.36, 5.631], [0.051, 3.935, 6.352], [3.367, 7.55, 17.734], [9.838, 3.474, 7.747], [5.318, 2.867, 10.088], [8.956, 8.503, 7.765], [1.338, 0.142, 10.457], [1.52, 0.124, 12.085], [6.337, 2.189, 9.079], [4.578, 7.365, 8.146], [5.369, 8.294, 5.878], [9.338, 4.465, 5.398], [8.507, 8.572, 11.158], [8.583, 6.984, 5.487], [2.973, 9.179, 6.619], [0.4, 2.528, 10.158], [1.333, 9.26, 6.576], [5.412, 1.902, 7.793], [2.934, 2.436, 10.849], [9.041, 8.372, 6.143], [8.354, 9.727, 12.218], [1.845, 1.586, 6.475], [8.562, 7.072, 11.775], [5.596, 4.886, 7.519], [4.433, 2.611, 11.364], [6.333, 9.831, 9.506], [3.397, 1.702, 6.065], [0.751, 9.564, 13.023], [3.217, 5.222, 8.258], [0.969, 8.95, 8.133], [6.674, 5.241, 5.258], [5.734, 7.243, 23.039], [5.809, 8.978, 19.232], [9.691, 5.504, 23.413], [3.45, 5.51, 19.683], [9.487, 7.148, 19.224], [3.282, 9.026, 19.845], [1.632, 9.0, 23.46], [4.437, 8.992, 23.409], [1.951, 3.745, 21.636], [9.732, 3.756, 21.45], [0.86, 7.603, 18.884], [8.372, 1.976, 19.841], [1.633, 5.495, 23.454], [7.207, 0.246, 21.648], [5.733, 0.243, 23.036], [6.879, 8.997, 23.466], [9.454, 3.744, 19.403], [9.738, 0.247, 21.453], [5.761, 6.353, 18.001], [9.683, 2.008, 23.404], [1.957, 0.245, 21.645], [3.811, 1.952, 15.745], [4.488, 7.237, 21.451], [7.21, 7.25, 21.655], [9.495, 5.032, 16.439], [6.549, 1.226, 15.579], [1.089, 1.847, 16.444], [4.48, 3.742, 21.443], [1.627, 1.999, 23.455], [0.362, 2.266, 19.327], [4.656, 0.012, 19.364], [8.698, 6.925, 17.361], [1.908, 1.59, 18.323], [9.74, 7.261, 21.46], [5.876, 6.93, 15.293], [7.204, 3.751, 21.643], [3.071, 5.494, 21.926], [6.874, 1.997, 23.454], [8.322, 5.5, 21.939], [0.483, 3.749, 23.033], [4.612, 7.408, 19.26], [4.486, 0.239, 21.448], [2.65, 3.511, 17.955], [4.436, 5.488, 23.405], [1.842, 8.872, 17.686], [3.559, 5.124, 16.26], [2.439, 3.407, 15.699], [1.159, 8.258, 14.468], [4.432, 1.995, 23.402], [8.478, 5.514, 19.934], [7.428, 2.429, 13.205], [0.489, 7.25, 23.043], [0.484, 0.249, 23.038], [5.671, 1.228, 18.033], [3.073, 8.996, 21.932], [6.879, 5.493, 23.464], [8.317, 2.0, 21.93], [0.927, -0.143, 18.793], [9.689, 9.008, 23.424], [3.068, 1.996, 21.925], [3.422, 1.903, 19.789], [1.17, 7.386, 16.327], [8.802, 9.027, 19.699], [7.009, 2.833, 16.659], [5.082, 9.447, 15.818], [5.729, 3.744, 23.031], [9.541, 0.389, 19.265], [8.326, 9.0, 21.944], [1.958, 7.248, 21.648], [4.206, 3.73, 19.203], [-0.011, 5.195, 18.43], [9.335, 0.72, 17.308], [4.843, 8.333, 14.438], [8.681, 3.443, 15.393], [2.629, 4.096, 13.935], [4.923, 0.686, 16.365], [7.834, 0.351, 13.868], [3.324, 0.067, 17.733], [7.823, 3.974, 13.796], [1.926, 5.847, 17.675], [1.279, 6.582, 13.438], [3.085, 8.343, 14.499], [4.245, 6.416, 12.537], [7.711, 7.424, 15.789], [2.477, 5.44, 12.792], [5.547, 3.823, 17.787], [4.538, 4.021, 12.156], [0.833, 9.822, 16.05], [8.06, 8.943, 15.088], [9.646, 0.892, 14.682], [8.384, 3.824, 17.745], [5.306, 5.45, 16.474], [0.862, 4.621, 16.075], [6.31, 4.24, 15.398], [1.48, 4.438, 11.628]]}, "run_times": ["melt and quench of 2 cells with the learned potential PET-MAD, 64 runs (167 atoms): 2,597 to 5,814 s each on 4 vCPUs (AMD EPYC, Intel Xeon).", "r²SCAN relaxation in VASP, 128 runs (167 atoms): 1,083 to 16,173 s each on 16 vCPUs (AMD EPYC, Intel Xeon).", "HSE06 single point in VASP, 4 runs (167 atoms): 1,856 to 2,210 s each on 16 vCPUs (AMD EPYC, Intel Xeon)."]}